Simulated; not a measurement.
{"formula": "C9H11N3O2", "space_group": "Cc", "property": "effective masses", "method": {"name": "r²SCAN+rVV10 without spin–orbit coupling or phonons, as the bare bands' conductivity masses, averaged over each edge's carriers at 300 K", "program": "The DFT code and BoltzTraP2 26.3.1"}, "notes": ["A carrier's mass is the harmonic mean over directions.", "The distance to the next band is the least at one k-point, among the states within 0.1 eV of the edge.", "A density-of-states mass gives the effective density of states at 300 K, and can lie under the conductivity mass where a band isn't parabolic.", "Values are capped at 50 mₑ. A heavier mass is only rough, and the interpolation's noise can make it far too light.", "Coordinates of k are in the reciprocal axes of the conventional cell.", "The remaining notes are on the crystal's structure and ground state.", "In a crystal of molecules, the gap in r²SCAN+rVV10 was typically 35 to 45% narrower than by G₀W₀ in our tests."], "caution": "Some of these results are doubtful; see the notes after them.", "structure": {"cell": {"a": 8.68, "b": 19.217, "c": 6.824, "beta": 127.75}, "sites": [["C", "4a", 0, 0.0704, 0], ["C", "4a", -0.0019, 0.1262, 0.8448], ["C", "4a", 0.0063, 0.231, 0.5619], ["C", "4a", 0.0376, 0.3524, 0.4702], ["C", "4a", 0.0744, 0.1133, 0.7177], ["C", "4a", 0.0791, 0.1646, 0.5786], ["C", "4a", 0.0844, 0.3798, 0.7007], ["C", "4a", 0.4195, 0.3081, 0.3188], ["C", "4a", 0.4199, 0.2563, 0.1766], ["H", "4a", 0.0117, 0.4044, 0.0374], ["H", "4a", 0.0209, 0.2674, 0.2862], ["H", "4a", -0.0875, 0.0849, 0.059], ["H", "4a", 0.0568, 0.4853, 0.3978], ["H", "4a", 0.1489, 0.0601, 0.1659], ["H", "4a", 0.1362, 0.0627, 0.7334], ["H", "4a", 0.1452, 0.154, 0.4886], ["H", "4a", 0.1661, 0.348, 0.8675], ["H", "4a", 0.3505, 0.2976, 0.4053], ["H", "4a", 0.3502, 0.2068, 0.1521], ["H", "4a", 0.4412, 0.4782, 0.396], ["O", "4a", 0.093, 0.4641, 0.9265], ["O", "4a", 0.4777, 0.1328, 0.6042], ["N", "4a", 0.0222, 0.2825, 0.4292], ["N", "4a", 0.025, 0.398, 0.3207], ["N", "4a", 0.0314, 0.4421, 0.697]], "relaxed_in": "r²SCAN+rVV10", "starting_structure": "a measured one from the Crystallography Open Database"}, "values": {"electron_mass_mₑ": 31, "electron_masses_by_direction_mₑ": {"at 15° from c": 16, "at 15° from the normal to the bc plane": 34, "along b": "over 50"}, "electron_density_of_states_mass_mₑ": 15, "effective_density_of_conduction_states_at_300_K_per_cm3": 1.5e+21, "conduction_bottom_at": "zone-boundary point k = (0.5, 0.5, −0.5)", "distance_to_the_next_conduction_band_eV": 0.0, "hole_mass_mₑ": 17, "hole_masses_by_direction_mₑ": {"at 5° from [10−1]": 7.3, "at 12° from [101]": 44, "along b": 48}, "hole_density_of_states_mass_mₑ": 14, "effective_density_of_valence_states_at_300_K_per_cm3": 1.4e+21, "valence_top_at": "zone-boundary point k = (0, 1, 0)", "distance_to_the_next_valence_band_eV": 0.0}, "ground_state": {"method": "r²SCAN+rVV10", "program": "dft", "energy_above_hull_meV_per_atom": 320, "magnetic_order": "none"}, "notes_on_the_results": {"notes": ["Electrons, whose edge lies at the zone-boundary point k = (0.5, 0.5, −0.5): 15.7 mₑ at 15° from c, 33.8 at 15° from the normal to the bc plane and 310 along b, with a harmonic mean of 31.1. Their density-of-states mass, with all bands and valleys, is 15.1 mₑ. At the edge's own wavevector, the next band lies 0.07 eV higher. Among the states within 0.1 eV of the edge, that vertical distance falls to zero.", "HSE06 puts the valence top at Γ, so the holes' masses may differ from these.", "The remaining notes are on the crystal's structure and ground state.", "Its volume ends 8% smaller than in the measured structure from which it began. The calculation leaves out thermal and zero-point expansion."], "on_the_method": {"known_error": "We have no test on crystals of molecules or on bands as narrow as its electrons' and holes', whose masses depend strongly on the functional, and whose real carriers often hop as small polarons."}}, "run_times": {"this_property": ["r²SCAN+rVV10 single point with band energies, 6 runs (50 atoms, 24 k-points): from 8 s (bands at 1 k-point) to 2.1 min (bands at 320 k-points) on 16 vCPUs (AMD EPYC), summing to 5.8 min.", "BoltzTraP2, band interpolation and Boltzmann transport (50 atoms, 4 bands, 220 irreducible k-points): 4 s on 4 vCPUs (AMD EPYC).", "Together these used 92 vCPU-minutes."]}}